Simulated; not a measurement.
{"step": "SiF3N(CH3)2* → N(CH3)2* + SiF3*", "face": "Mo₃Si(110)", "about": "Part of a network of reactions for the thermal atomic layer deposition of Mo3Si on itself. The slab was cut from the crystal at rev-vdW-DF2's lattice (a = 4.891 Å), and is 6.7 Å thick, with its lowest 44% of atoms held and Si outermost. In rev-vdW-DF2 it had the lowest surface energy of 15 endings of 5 low-index faces that aren't polar, each in its smallest cell, at chemical potentials midway between those of the film's equilibria with its two neighbouring solids. In rev-vdW-DF2's tests of this slab with Cl, CO and an adatom, a finer k-mesh than the energies' moved an energy of adsorption by up to 0.008 eV (0.5%), a wider cell (where the site was the same) by 0.005 eV (0.3%), and more held layers by 0.05 eV (3.1%), where the percentages are of those energies' mean size.", "method": "Plane-wave PAW DFT in our DFT code. rev-vdW-DF2 made the structures and vibrations, from starts that learned potentials proposed, and r²SCAN+rVV10, optB88-vdW and RPBE are single points on those structures. optB88-vdW is close kin to rev-vdW-DF2, so their agreement shows little, and RPBE has no dispersion, so it binds large fragments too weakly. A star marks what is adsorbed. Each fragment is alone in its cell on a clean face, where a film that grows is crowded and rough. Energies are electronic, with no zero-point energy unless they say so. The slab is Mo48Si24, with its lowest 32 atoms held, in a cell of 1.35 nm² by 25 Å, with a dipole correction. Its k-mesh is 2×2 shifted for structures and 3×3 shifted for energies, which are extrapolated from a Gaussian smearing of 0.2 eV. Each energy had a search for lower electronic states. rev-vdW-DF2's also tested for a magnet, and the other methods have spin only where it found one. Wavenumbers are with the slab held still, so by the reduced mass the stretch of a bond to one of its atoms is too low, by up to about half where that atom is much the lighter. Reactants and products are each at their lowest found, and apart, from runs that aren't among those timed here. For a metal complex that any cycle doses, a whole silane, H2, O2, O3 and N2O, that is only among the forms in which it lands from the gas. Free molecules and solids were relaxed in rev-vdW-DF2 too, in cells and meshes of their own, and each method has one cutoff for them and the slab. Atoms count as bonded within 1.22 times the sum of their covalent radii plus 0.1 Å, and hollows of different stacking aren't told apart.", "search": "The learned potential PET-MAD began 18 scans and 40 guesses with the bonds half made, and refined the lowest, which it also tried at 24 other places. Another learned potential climbed from 32 copies of the lowest tops. DFT tried 3 of the lowest paths, and a lower one may exist. Moves between sites and conformers are taken to be faster than the step. One calculator jumped between all these structures, which is the likely cause of any warning on its trajectory's energy.", "known_errors": ["Against 15 barriers of small molecules on Ru, Rh, Ir and NiAl, derived from measurements (three are those of functionals that match molecular beams, one of them RPBE), the mean absolute error was 0.41 eV (46% of the mean size) in rev-vdW-DF2, 0.50 (55%) in r²SCAN+rVV10, 0.35 (39%) in optB88-vdW and 0.16 (18%) in RPBE. On average rev-vdW-DF2 put the 7 from the gas 0.56 eV (77%) too low, the 5 splittings on the surface 0.29 eV (31%) too low and the 3 recombinations 0.28 eV (22%) too high. In rev-vdW-DF2, 29 differences between them of over 0.2 eV (0.87 on average) were 58% off, and 86% had the right sign. So rev-vdW-DF2 missed our pass mark (0.2 eV and 25%, with differences under 50% off and 85% right in sign). RPBE met it. Trends between faces are barely tested. No measured case had a halogen, a precursor or a large ligand, or was on Mo or a silicide.", "A random 162 steps were searched again on PET-MAD alone, about three times as hard and from another seed. In rev-vdW-DF2 its top was over 0.1 eV lower (about 14% of a typical barrier) in 24, and that much higher in 11. Only 10 of the lower ones were converged saddles that lead to the products, and those were at most 0.5 eV lower.", "As a test of the program alone, VASP made r²SCAN+rVV10 single points on the same structures for 1099 steps of smaller fragments without spin. Its barriers differed from our DFT code's by a mean 0.004 eV (0.6% of their mean size), and by at most 0.03."], "outcome": "The top is a saddle that was converged on DFT's forces, with a negative curvature along its mode. DFT relaxations from its two sides gave the structures before and after it. Those could stop at 0.05 eV/Å, so either may be a shelf and no true minimum. It's the highest point of a path of several stages, not all of which DFT followed. The reactants are still whole on both sides of this saddle, so it only changes how they're bound. ", "top_above_the_reactants_eV": {"rev-vdW-DF2": 0.33, "r²SCAN+rVV10": 0.33, "optB88-vdW": 0.4, "RPBE": 0.58, "range": "0.25 eV, 61% of their mean size (0.07 eV without RPBE)"}, "top_above_the_free_molecule_eV": {"rev-vdW-DF2": -0.26, "r²SCAN+rVV10": -0.36, "optB88-vdW": -0.28, "RPBE": 0.96, "range": "1.32 eV, 284% of their mean size (0.10 eV without RPBE)", "signs": "differ, but only by RPBE's"}, "reaction_energy_eV": {"rev-vdW-DF2": -0.46, "r²SCAN+rVV10": -0.29, "optB88-vdW": -0.42, "RPBE": -0.35, "range": "0.17 eV, 45% of their mean size (0.17 eV without RPBE)", "signs": "agree"}, "rates": {"about": "By transition-state theory, at kT/h over the highest in free energy of the top and the two sides, with no tunnelling, diffusion or count of equivalent paths. Where two fragments meet, a constant is per site, and is to be multiplied by both coverages. The adsorbate's atoms vibrate harmonically on a rigid slab, with imaginary modes and those under 50 cm⁻¹ raised to that, which understates the entropy of what is loosely bound.", "°C": [200, 300, 400], "forward": {"rev-vdW-DF2_zero_point_change_to_the_top_eV": -0.01, "rev-vdW-DF2_prefactor_over_the_top_at_300_°C_per_s": "2.1e+11", "log10_rate_constant_per_s": {"rev-vdW-DF2": [7.9, 8.5, 8.9], "r²SCAN+rVV10": [7.9, 8.5, 8.9], "optB88-vdW": [7.2, 7.9, 8.4], "RPBE": [5.3, 6.3, 7.0], "range": [2.6, 2.2, 1.9], "range_without_RPBE": [0.7, 0.6, 0.5]}}, "backward": {"rev-vdW-DF2_zero_point_change_to_the_top_eV": 0.03, "rev-vdW-DF2_prefactor_over_the_top_at_300_°C_per_s": "7.5e+11", "log10_rate_constant_per_s": {"rev-vdW-DF2": [3.1, 4.6, 5.7], "r²SCAN+rVV10": [5.0, 6.2, 7.0], "optB88-vdW": [2.9, 4.5, 5.5], "RPBE": [1.6, 3.4, 4.6], "range": [3.4, 2.8, 2.4], "range_without_RPBE": [2.1, 1.7, 1.5]}}, "from_the_gas": {"about": "Of an ideal gas that is trapped at every collision, and then either leaves or takes this step, on 15 sites a nm².", "collisions_per_site_and_s_at_10_Pa": [7100.0, 6500.0, 6000.0], "log10_chance_per_collision": {"rev-vdW-DF2": [-3.4, -3.8, -4.0], "r²SCAN+rVV10": [-2.4, -2.9, -3.2], "optB88-vdW": [-3.2, -3.5, -3.8], "RPBE": [-16.4, -14.5, -13.1], "range": [14.0, 11.6, 9.9], "range_without_RPBE": [1.0, 0.9, 0.8]}}}, "in_rev-vdW-DF2": {"apart": {"SiF3N(CH3)2*": "no bond to the slab", "N(CH3)2*": "N to 1 Mo and 1 Si", "SiF3*": "Si to 1 Mo"}, "along_the_path": {"before": {"eV_against_the_top_on_the_structures_mesh": -0.34, "parting_N5–Si10_Å": 1.74, "bonded": "no bond to the slab"}, "top": {"eV_against_the_top_on_the_structures_mesh": 0.0, "parting_N5–Si10_Å": 1.87, "bonded": "N to 1 Si; Si to 1 Mo and 1 Si"}, "after": {"eV_against_the_top_on_the_structures_mesh": -0.15, "parting_N5–Si10_Å": 2.04, "bonded": "N to 1 Si; Si to 1 Mo and 1 Si; F to 1 Mo"}}, "at_the_top": {"bonds_to_the_slab_Å": {"N5–Si(s)": [1.95], "Si10–Si(s)": [2.76], "Si10–Mo(s)": [3.13]}, "own_bonds_Å": {"C1–N5": 1.49, "N5–C6": 1.49, "N5–Si10": 1.87, "Si10–F11": 1.6, "Si10–F12": 1.61, "Si10–F13": 1.64}, "bader_charge_e": -0.45, "bader_charges_e": {"C1": 0.27, "N5": -1.53, "C6": 0.27, "Si10": 2.93, "F11": -0.87, "F12": -0.84, "F13": -0.88}, "work_function_eV": {"clean": 4.7, "with_it": 4.48}, "d_band_centre_of_the_bonded_atoms_when_clean_eV": -0.28, "largest_move_of_a_slab_atom_Å": 0.1, "wavenumbers_cm-1": "70i 44 57 70 93 127 176 208 231 246 274 285 294 312 347 410 489 559 750 801 852 876 997 1070 1089 1145 1197 1376 1403 1409 1422 1432 1443 2891 2932 2976 3005 3028 3039", "structure_Å": "C1 0.00 0.00 2.57; H2 -0.94 0.44 2.20; H3 0.84 0.62 2.21; H4 0.00 -0.04 3.66; N5 0.17 -1.37 2.00; C6 1.47 -1.93 2.44; H7 2.28 -1.32 2.01; H8 1.53 -1.94 3.54; H9 1.58 -2.97 2.07; Si10 -1.28 -2.50 2.37; F11 -2.48 -1.48 2.64; F12 -0.75 -2.90 3.84; F13 -1.95 -3.96 2.05; Si(s) -0.10 -1.54 0.07; Mo(s) -1.63 -3.67 -0.51"}}, "notes": ["SiF3N(CH3)2* is taken as it lands from the gas, with no full bond from its Si to the slab. A form with one may be much lower, and may be the one in which it lands on another face.", "In RPBE the reactant lies above the free molecule at this structure, so that method's rates here mean little."], "run_times": ["a search for a fragment's poses with the learned potential PET-MAD (85 atoms): 718 s on 16 vCPUs (AMD EPYC).", "a search for a step's saddles with the learned potential PET-MAD (85 atoms): 1,464 s on 16 vCPUs (AMD EPYC).", "rev-vdW-DF2 search for a saddle and its ends in our DFT code, with the learned potential PET-MAD choosing the steps, 2 runs (85 atoms): 513 to 3,169 s each on 16 vCPUs (AMD EPYC).", "rev-vdW-DF2 relaxation of a slab in our DFT code (72 atoms): 31 s on 16 vCPUs (AMD EPYC).", "rev-vdW-DF2 single point on a slab in our DFT code, with a search for lower electronic states, 3 runs (72 to 85 atoms): 15 to 518 s each on 16 vCPUs (AMD EPYC, Intel Xeon).", "r²SCAN+rVV10 single point on a slab in our DFT code, with a search for lower electronic states, 2 runs (72 to 85 atoms): 108 to 184 s each on 16 vCPUs (AMD EPYC).", "optB88-vdW single point on a slab in our DFT code, with a search for lower electronic states, 2 runs (72 to 85 atoms): 43 to 72 s each on 16 vCPUs (AMD EPYC).", "RPBE single point on a slab in our DFT code, with a search for lower electronic states, 2 runs (72 to 85 atoms): 35 to 114 s each on 16 vCPUs (AMD EPYC, Intel Xeon).", "searches for saddles and their ends with a learned potential, and not DFT (85 atoms): 11 s on one shared H100.", "rev-vdW-DF2 force constants of an adsorbate by finite differences in our DFT code, 3 runs (85 atoms): 308 to 2,310 s each on 16 vCPUs (AMD EPYC, Intel Xeon)."]}